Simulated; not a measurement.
{"formula": "Ag5BiF8", "space_group": "I-4", "property": "dielectric response", "method": {"name": "r²SCAN perturbation theory, at 0 K", "program": "dft", "known_error": "In our tests of r²SCAN on salts of Pb or Bi, without spin–orbit coupling, the static permittivity was typically 17% from the measured one and up to 68% (12 crystals), and no electronic permittivity under 10 was compared with a measurement."}, "notes": ["The indices and the reflectance, at normal incidence, hold well below the gap and above the vibrations, and the polarisability is by Clausius and Mossotti's relation. A single permittivity is a mean over directions, and the single index and the reflectance follow from the mean electronic permittivity. The principal indices are listed lowest first, and the birefringence is their spread.", "Tensors have x along a and y in the plane of a and b, and a Born tensor is that of the atom at its site's listed position, with a row for each direction of the field. An element's sites are numbered in the structure's order.", "The listed frequencies are harmonic, at Γ and transverse, with each degenerate set given once. Stability away from Γ wasn't calculated.", "The static permittivity is for a cell that keeps its shape, so it leaves out any part from a piezoelectric strain.", "The remaining notes are on the crystal's structure and ground state.", "r²SCAN puts Cu's and Ag's filled d levels too high, so such a compound's gap is typically 1 to 2 eV too narrow, and can close."], "caution": "Some of these results are doubtful; see the notes after them.", "structure": {"cell": {"a": 7.301, "c": 7.365}, "sites": [["Ag", "2a", 0, 0, 0], ["Ag", "8g", 0.0927, 0.2504, 0.6635], ["Bi", "2c", 0, 0.5, 0.25], ["F", "8g", 0.0478, 0.3214, 0.9834], ["F", "8g", 0.0706, 0.2009, 0.3345]], "relaxed_in": "r²SCAN", "starting_structure": "a guess, made by putting other elements into another crystal's structure, and relaxing or resizing it with learned potentials"}, "values": {"static_permittivity": 17.1, "electronic_permittivity": 3.83, "ionic_permittivity": 13.3, "refractive_index": 1.96, "principal_refractive_indices": [1.946, 1.946, 1.977], "birefringence": 0.031, "reflectance_below_the_gap": 0.105, "electronic_polarisability_Å3_per_formula_unit": 22.7, "static_permittivity_tensor": [[15.1, 0, 0], [0, 15.1, 0], [0, 0, 21.2]], "electronic_permittivity_tensor": [[3.79, 0, 0], [0, 3.79, 0], [0, 0, 3.91]], "born_charges_e": [{"site": "Ag1", "mean": 1.42, "tensor": [[1.61, -0.03, 0], [0.03, 1.61, 0], [0, 0, 1.04]]}, {"site": "Ag2", "mean": 1.44, "tensor": [[1.36, 0, 0.03], [0.03, 1.39, -0.03], [0.01, -0.07, 1.57]]}, {"site": "Bi", "mean": 4.72, "tensor": [[4.56, 0.06, 0], [-0.06, 4.56, 0], [0, 0, 5.06]]}, {"site": "F1", "mean": -1.47, "tensor": [[-1.03, 0.04, 0.05], [0.08, -1.48, -0.44], [0.06, -0.42, -1.91]]}, {"site": "F2", "mean": -1.5, "tensor": [[-1.26, 0.29, 0], [0.24, -2.06, 0.2], [-0.07, 0.18, -1.18]]}], "infrared_active_frequencies_cm-1": [21, 29, 37, 61, 80, 88, 99, 108, 140, 143, 160, 175, 181, 202, 208, 223, 242, 251, 285, 295], "permittivity_that_each_adds": [0.35, 0.9, 1.22, 0.44, 0.03, 1.0, 0.02, 0.49, 0.15, 0.33, 1.33, 3.41, 1.6, 0.03, 1.79, 0.01, 0.0, 0.18, 0.03, 0.0], "other_optical_frequencies_cm-1": [45, 68, 91, 133, 156, 183, 245, 315, 387], "highest_polar_longitudinal_frequency_cm-1": 342}, "ground_state": {"method": "r²SCAN", "program": "dft", "energy_above_hull_meV_per_atom": 1, "magnetic_order": "none"}, "notes_on_the_results": {"notes": ["Of the 13.3 that the ions add to the mean permittivity, 3.41 comes from the vibration at 175 cm⁻¹ (kinetic energy 79% F and 16% Ag), 1.79 from that at 208 cm⁻¹ (85% F) and 1.60 from that at 181 cm⁻¹ (78% F and 13% Ag). The lowest vibration that adds 0.1 or more is at 21 cm⁻¹ (68% Ag and 30% F), and adds 0.35. The polar vibrations' mean frequency, weighted by what each adds and taken over inverse squares, is 63 cm⁻¹.", "The lowest optical vibration's kinetic energy is 68% Ag and 30% F, and the highest one's 100% F.", "The stiffness against its softest strain is too small, or too uncertain, to tell whether the structure is mechanically stable."]}, "run_times": {"this_property": ["r²SCAN DFPT Γ-point phonons, permittivity and Born charges with their ground state (14 atoms, 72 k-points, further k-points of its own for the field's response): 75 s on 16 vCPUs (Intel Xeon)."]}}